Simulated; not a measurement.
{"formula": "C6H9N3O2", "space_group": "P2_1", "property": "Bader charges", "method": {"name": "r²SCAN+rVV10, with Bader's analysis of the density", "program": "our DFT code", "known_error": "In our tests on over 100 crystals, our DFT code's and VASP's mean charges of an element differed by 0.01 e in the median, and by about 0.3 e at most, in perchlorates, where our DFT code's match a calculation with all the electrons."}, "notes": ["Sites are numbered by element in the order of the structure's list, and are given only where an element's atoms differ by 0.05 e or more.", "A Bader charge is not an oxidation state: in a salt it's usually smaller, and in an alloy it also counts how the atoms share the space.", "Our own script averages the atoms' charges, and gives any maximum of the density on a bond between two like atoms of a non-metal or metalloid to those atoms.", "The remaining notes are on the crystal's structure and ground state.", "In a crystal of molecules, the gap in r²SCAN+rVV10 was typically 35 to 45% narrower than by G₀W₀ in our tests."], "values": {"mean_charges_e": {"C": 0.66, "H": 0.27, "O": -1.29, "N": -1.28}, "charges_of_unlike_sites_e": {"C1": 1.77, "C2": 0.37, "C3": 0.31, "C4": 0.03, "C5": 0.41, "C6": 1.07, "H1": 0.06, "H2": 0.06, "H3": 0.11, "H4": 0.54, "H5": 0.04, "H6": 0.52, "H7": 0.12, "H8": 0.49, "H9": 0.52, "N1": -1.38, "N2": -1.18, "N3": -1.3}, "mean_basin_volumes_Å3": {"C": 7.9, "H": 4.6, "O": 17.4, "N": 14.5}}, "structure": {"cell": {"a": 5.1, "b": 7.07, "c": 9.43, "beta": 96.4}, "sites": [["C", "2a", 0.0549, 0, 0.0049], ["C", "2a", 0.0669, 0.8856, 0.4844], ["C", "2a", 0.1221, 0.0578, 0.8566], ["C", "2a", 0.1283, 0.8822, 0.7612], ["C", "2a", 0.1971, 0.9289, 0.6157], ["C", "2a", 0.428, 0.044, 0.4582], ["H", "2a", 0.0276, 0.6563, 0.1908], ["H", "2a", 0.0659, 0.3159, 0.2462], ["H", "2a", 0.1141, 0.3098, 0.5454], ["H", "2a", 0.1869, 0.9543, 0.2754], ["H", "2a", 0.2703, 0.7809, 0.8143], ["H", "2a", 0.3555, 0.2934, 0.9041], ["H", "2a", 0.422, 0.6156, 0.5936], ["H", "2a", 0.4484, 0.1572, 0.768], ["H", "2a", 0.477, 0.5876, 0.0639], ["O", "2a", 0.186, 0.4782, 0.9818], ["O", "2a", 0.2438, 0.9718, 0.0992], ["N", "2a", 0.2168, 0.9599, 0.386], ["N", "2a", 0.3802, 0.1571, 0.8678], ["N", "2a", 0.4246, 0.0282, 0.5977]], "relaxed_in": "r²SCAN+rVV10", "starting_structure": "a measured one from the Crystallography Open Database"}, "ground_state": {"method": "r²SCAN+rVV10", "program": "our DFT code", "energy_above_hull_meV_per_atom": 141, "magnetic_order": "none"}, "run_times": {"this_property": ["Our DFT code, r²SCAN+rVV10 single point with Bader charges (40 atoms, 120 k-points): 24 s on 16 vCPUs (AMD EPYC)."]}}